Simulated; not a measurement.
{"formula": "CaB12H12", "space_group": "C2/c", "property": "Seebeck coefficient against doping and temperature", "of": {"carriers": "electrons"}, "method": {"name": "Boltzmann equation at a constant relaxation time, on r²SCAN's bands with spin–orbit coupling", "program": "The DFT code and BoltzTraP2 26.3.1", "known_error": "In our only tests with gaps over 1 eV in r²SCAN, on three oxides and TiCoSb, whose gaps reach 2.2 eV, it fell short of all 14 measured coefficients, typically by a third. Our checks add no k-points between the lines that a note describes, so a value can occasionally be off by several times what they show, above all where many bands cross near an edge, as in a supercell."}, "notes": ["Each mass is that of one parabolic band with as many electrons and the same conductivity or Seebeck coefficient.", "The values without an axis are for grains of all orientations side by side. In so low a symmetry the axes are the conductivity's principal ones, which are found anew at each doping and temperature.", "While one sign of carrier conducts, the coefficient depends on how the relaxation time changes with energy, and not on its length. The second set of values has scattering in proportion to the density of states, which in doped crystals missed measurements by more, nearly always falling short, and sometimes had the wrong sign.", "The highest power factor is sought among the dopings of 10¹⁷ to 10²¹ per cm³ that give the coefficient the carriers' own sign, and leave the Fermi level within 0.5 eV of the gap.", "Doping only moves the Fermi level in the static crystal's bands, which is crude at 10²¹ per cm³. Phonon drag and polarons are left out, and whether the crystal can be so doped or so heated isn't calculated.", "The remaining notes are on the crystal's structure and ground state.", "The gap in r²SCAN is typically 20 to 30% too narrow, by our tests."], "structure": {"cell": {"a": 6.923, "b": 12.484, "c": 10.692, "beta": 90.61}, "sites": [["Ca", "4e", 0, 0.1703, 0.25], ["B", "8f", 0.0371, 0.163, 0.9066], ["B", "8f", 0.083, 0.0486, 0.8133], ["B", "8f", 0.0837, 0.2783, 0.8137], ["B", "8f", 0.1558, 0.2337, 0.6639], ["B", "8f", 0.1586, 0.0917, 0.6622], ["B", "8f", 0.2306, 0.163, 0.7995], ["H", "8f", 0.0679, 0.1628, 0.0167], ["H", "8f", 0.1055, 0.3378, 0.1625], ["H", "8f", 0.1448, 0.3599, 0.8573], ["H", "8f", 0.1481, 0.0309, 0.3612], ["H", "8f", 0.2297, 0.4575, 0.3987], ["H", "8f", 0.2347, 0.2155, 0.3988]], "relaxed_in": "r²SCAN", "starting_structure": "a calculated one from the Materials Project"}, "values": {"net_doping_per_cm3": [1e+18, 1e+19, 1e+20, 1e+21], "seebeck_coefficient_microvolt_per_K": {"300 K": [-447, -253, -93, -27], "600 K": [-540, -344, -162, -58], "900 K": [-605, -408, -220, -91]}, "seebeck_coefficient_with_scattering_by_density_of_states_microvolt_per_K": {"300 K": [-397, -206, -55, 44], "600 K": [-482, -286, -105, 36], "900 K": [-536, -339, -149, 11]}, "seebeck_coefficient_by_axis_microvolt_per_K": {"best conducting": {"300 K": [-449, -256, -97, -22], "600 K": [-545, -348, -167, -49], "900 K": [-607, -410, -221, -78]}, "second": {"300 K": [-444, -251, -90, -42], "600 K": [-536, -339, -158, -78], "900 K": [-606, -409, -223, -110]}, "third": {"300 K": [-445, -252, -91, -21], "600 K": [-537, -340, -158, -56], "900 K": [-601, -404, -216, -92]}}, "conductivity_over_relaxation_time_1e18_per_ohm_m_s": {"300 K": [0.039, 0.39, 3.6, 19], "600 K": [0.035, 0.35, 3.2, 17], "900 K": [0.028, 0.28, 2.6, 15]}, "conductivity_over_relaxation_time_by_axis_1e18_per_ohm_m_s": {"best conducting": {"300 K": [0.051, 0.51, 4.8, 29], "600 K": [0.047, 0.47, 4.4, 25], "900 K": [0.038, 0.38, 3.6, 20]}, "second": {"300 K": [0.033, 0.33, 2.9, 14], "600 K": [0.029, 0.28, 2.6, 14], "900 K": [0.023, 0.23, 2.1, 12]}, "third": {"300 K": [0.033, 0.32, 2.9, 13], "600 K": [0.029, 0.28, 2.6, 13], "900 K": [0.023, 0.22, 2.0, 11]}}, "fermi_level_above_the_conduction_band_bottom_eV": {"300 K": [-0.07, 0.0, 0.1, 0.36], "600 K": [-0.2, -0.08, 0.07, 0.33], "900 K": [-0.36, -0.18, 0.02, 0.28]}, "conductivity_mass_in_electron_masses": {"300 K": [0.72, 0.73, 0.79, 1.5], "600 K": [0.81, 0.81, 0.88, 1.7], "900 K": [1.0, 1.0, 1.1, 1.9]}, "seebeck_mass_in_electron_masses": {"300 K": [0.7, 0.7, 0.71, 0.89], "600 K": [0.72, 0.72, 0.74, 0.99], "900 K": [0.79, 0.79, 0.82, 1.1]}, "highest_power_factor_over_relaxation_time_1e10_W_per_m_K2_s": {"300 K": 3.3, "600 K": 8.5, "900 K": 14}, "doping_at_that_power_factor_per_cm3": {"300 K": 5e+19, "600 K": 1e+20, "900 K": 3e+20}, "seebeck_coefficient_at_that_power_factor_microvolt_per_K": {"300 K": -139, "600 K": -146, "900 K": -152}, "gap_of_these_bands_eV": 5.53}, "ground_state": {"method": "r²SCAN", "program": "dft", "energy_above_hull_meV_per_atom": 0, "magnetic_order": "none"}, "notes_on_the_results": {"notes": ["The bands have a gap of 5.53 eV, against a gap of 5.53 eV without spin–orbit coupling.", "Within 0.3 eV of their bottom, the conduction bands have minima at Γ (one valley).", "The sums count the calculated bands' states within 1.2 eV of the band edges, with BoltzTraP2's limit on the Fermi function's argument (fd._FD_XMAX) set to 60. For the second set, our script finds the mean squared velocity at each energy in bins of 0.005 meV, on up to eight randomly shifted k-meshes.", "BoltzTraP2 interpolated the bands from 371 k-points that symmetry leaves distinct, and misses further points near the edges by about 2 meV. The crystal's lattice planes lie up to 10.7 Å apart, so each k-point near a band edge was put on a line of 12 across the zone, at right angles to those planes. As a check, the sums were repeated with lines of half as many, and with a Fourier series that is smoother from one line to the next, each time with other random shifts. That changes the given tables of Seebeck coefficients and conductivities by 3% or less, with a coefficient's size taken as at least 86 μV/K and at most 500."]}, "run_times": {"this_property": ["r²SCAN+SOC single point with band energies, 3 runs (50 atoms, 24 k-points): from 26 s (bands at 28 k-points) to 76 s (bands at 96 k-points) on 16 vCPUs (AMD EPYC), summing to 2.2 min.", "r²SCAN+SOC single point with band energies, 2 runs (50 atoms, 24 k-points): 4.1 min (bands at 129 k-points) and 6.7 min (bands at 130 k-points) on 16 vCPUs (Intel Xeon).", "BoltzTraP2, band interpolation and Boltzmann transport, 3 runs (50 atoms, 27 bands): from 16 s (371 irreducible k-points) to 29 s (254 irreducible k-points) on 4 vCPUs (AMD EPYC), summing to 62 s.", "BoltzTraP2, band interpolation and search for valleys (50 atoms, 27 bands, 118 irreducible k-points): 3 s on 4 vCPUs (AMD EPYC).", "Together these used 3.5 vCPU-hours."]}}